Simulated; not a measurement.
{"formula": "GaN", "space_group": "F-43m", "property": "relaxed structure and ground state", "method": {"name": "LDA", "program": "dft", "in_general": "The crystal is relaxed with density functional theory in a plane-wave PAW code, using LDA, the local density approximation, with spin. DFT starts from a learned potential's guess (PET-MAD or PET-OMat) where that lies near the starting structure, and from the starting structure too where the guess goes far. A few collinear magnetic orders are tried wherever a moment survives, and the relaxation keeps the starting symmetry unless such an order lowers it. All this is at 0 K, for perfectly ordered crystals, without zero-point energy, spin–orbit coupling, a Hubbard U or long-range dispersion forces.", "caveats": ["Its PAW files were made for PBE, and in tests two programs' LDA formation energies typically differed by 0.01 eV per atom, and by 0.02 in oxides."]}, "structure": {"cell": {"a": 4.455}, "sites": [["Ga", "4a", 0, 0, 0], ["N", "4c", 0.25, 0.25, 0.25]], "relaxed_in": "LDA", "starting_structure": "a calculated one from the Open Quantum Materials Database", "before_relaxation": {"space_group": "F-43m", "cell": {"a": 4.516}, "sites": [["Ga", "4a", 0, 0, 0], ["N", "4c", 0.25, 0.25, 0.25]]}}, "values": {"volume_Å3_per_atom": 11.05, "density_g_per_cm3": 6.29, "formation_energy_eV_per_atom": -0.764, "band_gap_eV": 1.96, "least_direct_gap_eV": 1.96, "magnetic_order": "none"}, "notes_on_the_results": {"notes": ["Relaxed GaN: space group F-43m, 2 atoms in the primitive cell, 11.05 Å³ per atom, 6.29 g/cm³", "Neighbours: Ga has 4 N at 1.93 Å [GaN₄ tetrahedron]. N has 4 Ga at 1.93 Å. The shortest Ga–Ga distance is 3.15 Å.", "Formation energy: −0.764 eV per atom, from α-Ga (space group Cmce) and N₂ molecules.", "Magnetism: no moments survive from a start with parallel spins.", "Band gap (LDA): 1.96 eV, direct, at Γ."]}, "run_times": {"this_calculation": ["LDA single point, 2 runs (2 atoms): 2 s (432 k-points, spin-polarised) and 2 s (12×12×12 k-mesh) on 4 vCPUs (AMD EPYC).", "LDA relaxation (2 atoms, 432 k-points, 5 steps): 3 s on 4 vCPUs (AMD EPYC).", "LDA single point with band energies, 2 runs (2 atoms, 7×7×7 k-mesh): 1 s (bands at 2 k-points) and 2 s (bands at 96 k-points) on 4 vCPUs (AMD EPYC).", "Together these used 40 vCPU-seconds."]}}